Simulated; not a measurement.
{"subject": "ZnO with Mo on 2.78% of the Zn sites (1.2×10²¹ cm⁻³)", "series": ["Dopants on 2.78% of the Zn sites of ZnO (1.2×10²¹ cm⁻³)", "Mo on Zn in ZnO"], "host": {"name": "ZnO", "space_group": "P6_3mc", "conventional_vectors_ang": {"a": [3.235, 0.0, 0.0], "b": [-1.618, 2.802, 0.0], "c": [0.0, 0.0, 5.212]}, "about": "Its lattice was relaxed beforehand in our DFT code, with r²SCAN.", "conduction_edge_at": "Γ", "valence_edge_at": "Γ"}, "cell": {"about": "One neutral dopant in a periodic cell with the undoped lattice, so the dopants form an ordered array, all of them substitutional, with no pairs, clusters or compensating defects. It doesn't show whether so much can be dissolved, or how much of it would be active in a real sample. In particular, one neutral dopant can't form a negative DX centre by taking another's electron.", "formula": "Zn35O36Mo", "nearest_dopants_apart_ang": 9.7, "vectors_ang": [[9.706, 0.0, 0.0], [4.853, 8.406, 0.0], [0.0, 0.0, 10.423]]}, "structure": {"method": "r²SCAN in VASP 6.6.1 (our patched build), on a k-mesh of 3×3×3, through Γ, with our own optimiser. PBEsol first relaxed 7 starts with no symmetry in a cell of 72 atoms: the dopant on its site, with its neighbours moved out or in, with a bond broken in either of two ways, and shaken. r²SCAN then relaxed the lowest few there, each with the symmetry that it nearly had, and the best once more with no symmetry and a bond stretched. That search was repeated in a cell of 32 atoms, where free electrons cost more, and its best form, if new, was tried too. A form with less symmetry is taken only if it's lower by about 0.03 eV. In r²SCAN, a dopant whose valence differs from the replaced atom's began with a moment, and unless one is given lost it, or was lower without it. A hybrid's own relaxation, which wasn't run, might trap a carrier that this leaves free.", "known_error": "The search can miss a lower form for a dopant with two or more spare electrons. ", "site": "Zn site, beside 4 O", "point_group": "3m", "keeps_the_site's_symmetry": true, "dopant's_move_ang": 0.28, "bonds_ang": ["O 1.925", "O 1.925", "O 1.925", "O 2.014"], "moment_bohr_magnetons": 2.09, "the_replaced_atom's_bonds_ang": ["O 1.971", "O 1.971", "O 1.971", "O 1.978"], "atoms_near_the_dopant_ang": ["Mo 0.000 0.000 0.000", "O -1.640 -0.947 -0.341", "O 0.000 1.894 -0.341", "O 1.640 -0.947 -0.341", "O 0.000 0.000 2.014", "O 0.000 0.000 -2.710", "Zn -1.697 -0.980 -2.426", "Zn 0.000 1.959 -2.426", "Zn 1.697 -0.980 -2.426", "Zn 1.684 2.859 0.319", "Zn -1.634 -2.888 0.319", "Zn 3.318 0.028 0.319", "Zn 1.634 -2.888 0.319", "Zn -3.318 0.028 0.319", "Zn -1.684 2.859 0.319", "Zn -1.612 -0.931 2.904", "Zn 0.000 1.862 2.904", "Zn 1.612 -0.931 2.904", "O 3.220 1.859 -0.358", "O 0.000 -3.719 -0.358", "O -3.220 1.859 -0.358", "O 1.609 2.794 2.267", "O -1.615 -2.791 2.267", "O 3.224 -0.003 2.267", "O 1.614 -2.791 2.267", "O -3.224 -0.003 2.267", "O -1.610 2.793 2.267"], "other_forms": [{"energy_over_it_eV": 0.8, "site": "Zn site, beside 4 O", "point_group": "3m", "keeps_the_site's_symmetry": true, "dopant's_move_ang": 0.31, "bonds_ang": ["O 1.955", "O 1.955", "O 1.955", "O 2.073"]}]}, "lattice_strain": {"method": "r²SCAN in VASP 6.6.1 (our patched build): the doped cell's stress, less the undoped cell's and corrected for the plane waves' cutoff and the forces left on its atoms, over the host's stiffness. This is the strain that would free the cell, to first order, averaged over the dopant's orientations. It includes the free carriers' own effect. The bands below are at the undoped lattice, and the gap's further change is the undoped host's under this strain, in r²SCAN.", "known_error": "Against measured lattices, for 17 dopants in Si, Ge, diamond, GaAs, GaSb and two oxides, the median error in the strain over the dopants' density was 0.25 Å³, or 9%, with every sign right, which passed our check. In those oxides, Nb's in SrTiO₃ was 1% too large, and Sn's in In₂O₃ 37% too small. It has no layered host.", "mean_linear_strain_percent": 0.427, "by_axis_percent": {"across c": 0.677, "along c": -0.074}, "linear_strain_over_the_dopants'_density_ang3": 3.63, "gap's_further_change_eV": -0.01}, "bands": {"method": "Each method is a self-consistent run in VASP 6.6.1 (our patched build) on the structure above, with a Gaussian smearing of 0.08 eV and no spin–orbit coupling. Our own script unfolds its orbitals by projecting them on the host's Bloch states. A doped cell's band edge is where most of the weight of the host's edge state has gone, so the dopant's own states may lie in the gap beyond it. Where the dopant splits degenerate states, an edge or valley is the mean of those that fold onto one k-point of the cell. Changes are from the same cell with no dopant, and an edge's own shift is against the mean potential at the cores of the host's atoms beyond the dopant's neighbours. A share on an atom is that of the weight within all the atoms' spheres. Carriers count as free where over half of their orbital (or 35%, if that gives a whole number of them) lies on the host's few states nearest the edge, or nearly all on its nearest dozen, and the edge itself holds some. Two filled orbitals that share one such state evenly count as one. The plane waves reach 430 eV, with the PAW files Mo_sv, O_GW and Zn_GW. The undoped host's Fermi surface for that many carriers comes from fine k-meshes of its primitive cell, in the same method, at 0 K, and gives the rigid bands' values. The unfolded band's shift and slope at one pair of k-points then give the values with the dopant, and those with the same carriers in a uniform background in its place. Those points lie away from the array's Bragg planes, on HSE06's surface for the nearest of 0.5, 1, 2 or 3 carriers in the cell. An ordered array also slows an orbital just by mixing in the host's states that it folds nearby, as a random alloy wouldn't. So the slope is divided by that which the same mixture of up to 14 of the nearest would have in the rigid bands. The Fermi level and the edges keep the array's repulsion between those states, except among nearly level ones, whose mean is taken. The optical mass is ne²/ε₀ωp², with ωp unscreened, so a measured plasma edge lies lower by about √ε∞. It has no enhancement by phonons. None of these functionals has the carriers' dynamical screening, which narrows a real doped crystal's gap, and only the hybrid has part of their exchange. The absorption edge is the lowest vertical transition that the carriers don't block, whether or not it's allowed, with no excitons or band tails. The band that holds no carriers is taken to shift as its edge does. The array folds host states near the conduction edge onto each other, and the dopant's self-consistent potential mixes them. The scattering potential is the root-mean-square matrix element between those that first become nearly level, about 1.05 eV from the edge and 0.60 Å⁻¹ apart, times the cell's volume. Where a second band is nearly level at the same wavevector, the mean includes the element with it too, which may be zero by symmetry. In the Born approximation the rate of scattering between them goes as its square. It isn't a mobility, and says nothing of scattering between other states. It's left out where the dopant mixes them strongly with further levels. Levels are from the doped cell's valence edge, and their ranges are over the k-points that were run. The dopant's own are the states with over a quarter of their weight on it, within the energies that were looked at.", "known_error": "The masses missed our check against measured plasma energies: for 10 pairs of host and dopant, HSE06's median error was 32%, and the meta-GGAs' 19 to 34%. In HSE06, Mo in In₂O₃ got no mass, and counts as a miss. P in Ge was within 1%, Sn in In₂O₃ about 10% too light, C in GaAs 45% too heavy, and Nb in SrTiO₃ 65% too light. Two labs' masses for Al in ZnO themselves differ by a factor of 1.8. The rise of the absorption edge, or of the Fermi level over the valence edge, missed our check: for 10 donors in oxides and GaN, HSE06's was always above the measured one, by a median of 0.24 eV, or 82%, and the meta-GGAs' by 0.23 to 0.29 eV. It had the right order in 39 of the 41 pairs of one lab's samples that differ by over 0.05 eV. The gap's narrowing by carriers missed our check: for Si in β-Ga₂O₃ and Zn in GaAs, HSE06 gave only about 12% of that inferred from measurements, and the meta-GGAs about 5%. Which of a dopant's carriers are bound, and its own levels, weren't checked against measurements, and one dopant in a cell can't be a mixture of charge states. Mo on 6.25% of In₂O₃'s In sites has no free electrons here in HSE06, though measured Mo-doped films have 2 to 5×10²⁰ cm⁻³. In our tests on F in ZnO and Al in Si, a cutoff of 620 eV with finer grids moved the meta-GGAs' change of gap, Fermi level and mass by at most 1%. For Al in 54 atoms of Si, a finer k-mesh moved HSE06's by 3%, 1% and under 1%. The array's shape matters. For 147 dopants in two shapes of cell, scaled to one concentration, r²SCAN's change of gap differed by a median of 0.012 eV (28% of it), and for one in ten by over 0.04 eV, or more than its own size. Between two shapes of cell, for 120 donors and acceptors in r²SCAN, the dopant's effect on the Fermi level differed by a median of 0.006 eV (2% of its depth), and for one in ten by over 0.04 eV (9%). Its effect on the mass differed by under 4% of the mass for nine in ten. ", "HSE06, a screened hybrid": {"k_mesh": "2×2×2, shifted off Γ", "spin": "It was started with a moment, and the array's moments are all parallel. An edge's level is the two spins' mean.", "outcome": "Each dopant gives 2 free electrons to the host's conduction band, or 2.4×10²¹ cm⁻³.", "moment_bohr_magnetons": {"in_the_dopant's_sphere": 1.78, "in_its_neighbours'": 0.14}, "undoped_gap_eV": 2.514, "gap_change_eV": -0.226, "conduction_edge": {"shift_eV": -0.248, "weight_kept_percent": 97, "on_the_dopant_percent": 1.8, "minority_spin_over_majority_eV": 0.315}, "valence_edge": {"shift_eV": -0.022, "weight_kept_percent": 81, "on_the_dopant_percent": 0.1, "minority_spin_over_majority_eV": 0.043}, "free_electrons": {"with_the_dopant": {"fermi_level_above_the_conduction_edge_eV": 1.697, "fermi_level_above_the_valence_edge_eV": 3.985, "absorption_edge's_rise_eV": 1.649, "optical_mass_in_electron_masses": 0.543, "unscreened_plasma_energy_eV": 2.44}, "undoped_in_a_uniform_background": {"gap_change_eV": -0.243, "fermi_level_above_the_conduction_edge_eV": 1.751, "absorption_edge's_rise_eV": 1.727, "optical_mass_in_electron_masses": 0.514, "unscreened_plasma_energy_eV": 2.51}, "undoped_with_rigid_bands": {"fermi_level_above_the_conduction_edge_eV": 1.663, "absorption_edge's_rise_eV": 1.881, "optical_mass_in_electron_masses": 0.533, "optical_mass_by_axis": {"across c": 0.54, "along c": 0.52}, "unscreened_plasma_energy_eV": 2.47, "states_at_the_fermi_level_per_eV_cm3": 2.9e+21}}, "band_at_the_fermi_surface": {"slope_over_the_undoped_band's": 0.98, "with_only_the_seven_nearest_put_down_to_the_array": 0.98, "with_the_array's_own_slowing": 0.97, "weight_kept_percent": 93, "on_the_dopant_percent": 2.8, "mostly_in_its_shell": "d", "on_the_replaced_atom_when_undoped_percent": 1.2}, "scattering_potential_for_electrons_eV_ang3": 9.0, "impurity_bands_in_the_gap": [{"spin": "majority", "mean_eV": 0.97, "range_eV": [0.95, 0.99], "filled_percent": 100, "on_the_dopant_percent": 68, "on_its_neighbours_percent": 21, "can_hold_electrons": 2}], "dopant's_own_levels": [{"shell": "d", "lies": "in the gap", "spin": "majority", "mean_eV": 0.97, "range_eV": [0.95, 0.99], "filled_percent": 100, "on_the_dopant_percent": 68}, {"shell": "d", "lies": "in the conduction band", "spin": "majority", "mean_eV": 4.59, "range_eV": [4.45, 4.8], "filled_percent": 0, "on_the_dopant_percent": 61}, {"shell": "d", "lies": "in the conduction band", "spin": "minority", "mean_eV": 4.64, "range_eV": [4.63, 4.66], "filled_percent": 0, "on_the_dopant_percent": 80}, {"shell": "d", "lies": "in the conduction band", "spin": "minority", "mean_eV": 5.38, "range_eV": [5.31, 5.51], "filled_percent": 0, "on_the_dopant_percent": 56}], "energies_looked_at_eV": [-1.1, 5.8], "notes": ["The dopant's effect on the Fermi level's depth is uncertain, as another method's note shows."]}, "r²SCAN, a meta-GGA": {"k_mesh": "4×4×4, shifted off Γ", "spin": "It was started with a moment, and the array's moments are all parallel. An edge's level is the two spins' mean.", "outcome": "Each dopant gives 2 free electrons to the host's conduction band, or 2.4×10²¹ cm⁻³.", "moment_bohr_magnetons": {"cell": 2.05, "in_the_dopant's_sphere": 1.65, "in_its_neighbours'": 0.16}, "undoped_gap_eV": 1.232, "gap_change_eV": -0.049, "conduction_edge": {"shift_eV": -0.055, "weight_kept_percent": 98, "on_the_dopant_percent": 1.7, "minority_spin_over_majority_eV": 0.029}, "valence_edge": {"shift_eV": -0.007, "weight_kept_percent": 80, "on_the_dopant_percent": 0.2, "minority_spin_over_majority_eV": 0.003}, "free_electrons": {"with_the_dopant": {"fermi_level_above_the_conduction_edge_eV": 1.627, "fermi_level_above_the_valence_edge_eV": 2.811, "absorption_edge's_rise_eV": 1.783, "optical_mass_in_electron_masses": 0.605, "unscreened_plasma_energy_eV": 2.32}, "undoped_in_a_uniform_background": {"gap_change_eV": -0.05, "fermi_level_above_the_conduction_edge_eV": 1.691, "absorption_edge's_rise_eV": 1.85, "optical_mass_in_electron_masses": 0.565, "unscreened_plasma_energy_eV": 2.4}, "undoped_with_rigid_bands": {"fermi_level_above_the_conduction_edge_eV": 1.677, "absorption_edge's_rise_eV": 1.886, "optical_mass_in_electron_masses": 0.565, "optical_mass_by_axis": {"across c": 0.573, "along c": 0.551}, "unscreened_plasma_energy_eV": 2.39, "states_at_the_fermi_level_per_eV_cm3": 3.1e+21}, "rigid_bands'_change_with_spin_orbit_coupling": {"fermi_level's_depth_eV": 0.0, "optical_mass_percent": 0}}, "band_at_the_fermi_surface": {"slope_over_the_undoped_band's": 0.94, "with_only_the_seven_nearest_put_down_to_the_array": 0.93, "with_the_array's_own_slowing": 0.92, "weight_kept_percent": 92, "on_the_dopant_percent": 3.6, "mostly_in_its_shell": "d", "on_the_replaced_atom_when_undoped_percent": 1.2}, "scattering_potential_for_electrons_eV_ang3": 16.0, "impurity_bands_in_the_gap": [{"spin": "majority", "mean_eV": 0.92, "range_eV": [0.9, 0.95], "filled_percent": 100, "on_the_dopant_percent": 69, "on_its_neighbours_percent": 20, "can_hold_electrons": 2}], "dopant's_own_levels": [{"shell": "d", "lies": "in the gap", "spin": "majority", "mean_eV": 0.92, "range_eV": [0.9, 0.95], "filled_percent": 100, "on_the_dopant_percent": 69}, {"shell": "d", "lies": "in the conduction band", "spin": "majority", "mean_eV": 3.05, "range_eV": [2.83, 3.23], "filled_percent": 1, "on_the_dopant_percent": 50}, {"shell": "d", "lies": "in the conduction band", "spin": "minority", "mean_eV": 3.17, "range_eV": [3.13, 3.21], "filled_percent": 0, "on_the_dopant_percent": 67}, {"shell": "d", "lies": "in the conduction band", "spin": "minority", "mean_eV": 3.24, "range_eV": [3.2, 3.44], "filled_percent": 0, "on_the_dopant_percent": 71}, {"shell": "d", "lies": "in the conduction band", "spin": "majority", "mean_eV": 3.34, "range_eV": [3.13, 3.81], "filled_percent": 0, "on_the_dopant_percent": 56}, {"shell": "d", "lies": "in the conduction band", "spin": "minority", "mean_eV": 3.94, "range_eV": [3.71, 4.27], "filled_percent": 0, "on_the_dopant_percent": 55}], "energies_looked_at_eV": [-1.1, 4.7], "notes": ["The dopant's effect on the Fermi level's depth is uncertain, as another method's note shows."]}, "TASK, a meta-GGA made for band gaps": {"k_mesh": "4×4×4, shifted off Γ", "spin": "It was started with a moment, and the array's moments are all parallel. An edge's level is the two spins' mean.", "outcome": "States that aren't host-like lie at the Fermi level and pin it, so each dopant gives about 1.71 free electrons to the host's conduction band, or 2.0×10²¹ cm⁻³. That is our estimate of what the band holds once it has one Fermi level with those states, whose own levels are held fixed. The run's coarse k-mesh counts 1.64. It's more sensitive still to the dopant's bonds, which are r²SCAN's in every method. ", "moment_bohr_magnetons": {"cell": 2.4, "in_the_dopant's_sphere": 1.98, "in_its_neighbours'": 0.03}, "undoped_gap_eV": 2.069, "gap_change_eV": -0.09, "conduction_edge": {"shift_eV": -0.101, "weight_kept_percent": 97, "on_the_dopant_percent": 1.7, "minority_spin_over_majority_eV": 0.071}, "valence_edge": {"shift_eV": -0.011, "weight_kept_percent": 81, "on_the_dopant_percent": 0.2, "minority_spin_over_majority_eV": 0.005}, "free_electrons": {"with_the_dopant": {"fermi_level_above_the_conduction_edge_eV": 1.45, "fermi_level_above_the_valence_edge_eV": 3.428, "absorption_edge's_rise_eV": 1.544, "optical_mass_in_electron_masses": 0.601, "unscreened_plasma_energy_eV": 2.15}, "undoped_with_rigid_bands": {"fermi_level_above_the_conduction_edge_eV": 1.495, "absorption_edge's_rise_eV": 1.69, "optical_mass_in_electron_masses": 0.522, "optical_mass_by_axis": {"across c": 0.529, "along c": 0.508}, "unscreened_plasma_energy_eV": 2.3, "states_at_the_fermi_level_per_eV_cm3": 2.7e+21}}, "conduction_band_at_the_level_that_2_electrons_for_each_dopant_would_reach": {"slope_over_the_undoped_band's": 0.87, "with_only_the_seven_nearest_put_down_to_the_array": 0.87, "with_the_array's_own_slowing": 0.85, "weight_kept_percent": 79, "on_the_dopant_percent": 10.0, "mostly_in_its_shell": "d", "on_the_replaced_atom_when_undoped_percent": 1.2}, "scattering_potential_for_electrons_eV_ang3": 33.0, "impurity_bands_in_the_gap": [{"spin": "majority", "mean_eV": 1.3, "range_eV": [1.28, 1.33], "filled_percent": 100, "on_the_dopant_percent": 70, "on_its_neighbours_percent": 19, "can_hold_electrons": 2}], "dopant's_own_levels": [{"shell": "d", "lies": "in the gap", "spin": "majority", "mean_eV": 1.3, "range_eV": [1.28, 1.33], "filled_percent": 100, "on_the_dopant_percent": 70}, {"shell": "d", "lies": "in the conduction band", "spin": "majority", "mean_eV": 3.46, "range_eV": [3.19, 3.62], "filled_percent": 29, "on_the_dopant_percent": 59}, {"shell": "d", "lies": "in the conduction band", "spin": "majority", "mean_eV": 3.72, "range_eV": [3.53, 4.04], "filled_percent": 0, "on_the_dopant_percent": 58}, {"shell": "d", "lies": "in the conduction band", "spin": "minority", "mean_eV": 4.2, "range_eV": [4.13, 4.44], "filled_percent": 0, "on_the_dopant_percent": 75}, {"shell": "d", "lies": "in the conduction band", "spin": "minority", "mean_eV": 5.08, "range_eV": [4.69, 5.25], "filled_percent": 0, "on_the_dopant_percent": 57}], "energies_looked_at_eV": [-1.1, 5.5], "notes": ["The dopant's effect on the Fermi level's depth is uncertain, as another method's note shows.", "The mass with the dopant is rough, and may change much with the cell, since the band keeps only 63% of its weight at the sampled k-points."]}, "LAK, a meta-GGA made for gaps and bonding": {"k_mesh": "4×4×4, shifted off Γ", "spin": "It was started with a moment, and the array's moments are all parallel. An edge's level is the two spins' mean.", "outcome": "Each dopant gives 2 free electrons to the host's conduction band, or 2.4×10²¹ cm⁻³.", "moment_bohr_magnetons": {"cell": 2.1, "in_the_dopant's_sphere": 1.71, "in_its_neighbours'": 0.16}, "undoped_gap_eV": 1.465, "gap_change_eV": -0.027, "conduction_edge": {"shift_eV": -0.034, "weight_kept_percent": 98, "on_the_dopant_percent": 1.7, "minority_spin_over_majority_eV": 0.029}, "valence_edge": {"shift_eV": -0.007, "weight_kept_percent": 80, "on_the_dopant_percent": 0.1, "minority_spin_over_majority_eV": 0.004}, "free_electrons": {"with_the_dopant": {"fermi_level_above_the_conduction_edge_eV": 1.589, "fermi_level_above_the_valence_edge_eV": 3.027, "absorption_edge's_rise_eV": 1.766, "optical_mass_in_electron_masses": 0.606, "unscreened_plasma_energy_eV": 2.31}, "undoped_in_a_uniform_background": {"gap_change_eV": -0.022, "fermi_level_above_the_conduction_edge_eV": 1.653, "absorption_edge's_rise_eV": 1.839, "optical_mass_in_electron_masses": 0.56, "unscreened_plasma_energy_eV": 2.41}, "undoped_with_rigid_bands": {"fermi_level_above_the_conduction_edge_eV": 1.645, "absorption_edge's_rise_eV": 1.853, "optical_mass_in_electron_masses": 0.561, "optical_mass_by_axis": {"across c": 0.567, "along c": 0.549}, "unscreened_plasma_energy_eV": 2.4, "states_at_the_fermi_level_per_eV_cm3": 3.1e+21}}, "band_at_the_fermi_surface": {"slope_over_the_undoped_band's": 0.93, "with_only_the_seven_nearest_put_down_to_the_array": 0.92, "with_the_array's_own_slowing": 0.91, "weight_kept_percent": 91, "on_the_dopant_percent": 4.3, "mostly_in_its_shell": "d", "on_the_replaced_atom_when_undoped_percent": 1.2}, "scattering_potential_for_electrons_eV_ang3": 16.0, "impurity_bands_in_the_gap": [{"spin": "majority", "mean_eV": 0.82, "range_eV": [0.8, 0.85], "filled_percent": 100, "on_the_dopant_percent": 68, "on_its_neighbours_percent": 20, "can_hold_electrons": 2}], "dopant's_own_levels": [{"shell": "d", "lies": "in the gap", "spin": "majority", "mean_eV": 0.82, "range_eV": [0.8, 0.85], "filled_percent": 100, "on_the_dopant_percent": 68}, {"shell": "d", "lies": "in the conduction band", "spin": "majority", "mean_eV": 3.16, "range_eV": [2.98, 3.34], "filled_percent": 4, "on_the_dopant_percent": 56}, {"shell": "d", "lies": "in the conduction band", "spin": "minority", "mean_eV": 3.37, "range_eV": [3.34, 3.41], "filled_percent": 0, "on_the_dopant_percent": 70}, {"shell": "d", "lies": "in the conduction band", "spin": "minority", "mean_eV": 3.44, "range_eV": [3.4, 3.66], "filled_percent": 0, "on_the_dopant_percent": 73}, {"shell": "d", "lies": "in the conduction band", "spin": "majority", "mean_eV": 3.46, "range_eV": [3.23, 3.99], "filled_percent": 0, "on_the_dopant_percent": 56}, {"shell": "d", "lies": "in the conduction band", "spin": "minority", "mean_eV": 4.14, "range_eV": [3.92, 4.49], "filled_percent": 0, "on_the_dopant_percent": 57}], "energies_looked_at_eV": [-1.1, 4.9], "notes": ["The dopant's effect on the Fermi level's depth is uncertain. Against the uniform background it's -0.06 eV by the sampled k-points, but -0.10 eV by the two cells' own k-meshes, of a depth of 1.59 eV."]}}, "run_times": ["PBEsol relaxation of a doped cell in VASP, 6 runs (72 atoms): 856 to 2,028 s each on 16 vCPUs (AMD EPYC).", "PBEsol relaxation of a doped cell in VASP, 8 runs (32 to 72 atoms): 86 to 1,129 s each on 8 vCPUs (AMD EPYC, Intel Xeon).", "r²SCAN relaxation of a doped cell in VASP, 14 runs (32 to 72 atoms): 792 to 10,912 s each on 32 vCPUs (AMD EPYC, Intel Xeon).", "r²SCAN relaxation of a doped cell in VASP, 2 runs (32 atoms): 1,599 to 1,951 s each on 16 vCPUs (Intel Xeon).", "r²SCAN stress of the doped cell in VASP (72 atoms): 1,703 s on 32 vCPUs (AMD EPYC).", "r²SCAN stress of the undoped cell in VASP (72 atoms): 1,327 s on 16 vCPUs (AMD EPYC).", "r²SCAN bands of the doped cell in VASP (72 atoms): 1,983 s on 32 vCPUs (AMD EPYC).", "r²SCAN bands of the undoped cell in VASP (72 atoms): 650 s on 32 vCPUs (AMD EPYC).", "r²SCAN bands of the undoped cell with carriers in a uniform background in VASP (72 atoms): 1,123 s on 32 vCPUs (AMD EPYC).", "TASK bands of the doped cell in VASP (72 atoms): 2,574 s on 32 vCPUs (AMD EPYC).", "TASK bands of the undoped cell in VASP (72 atoms): 1,200 s on 32 vCPUs (AMD EPYC).", "TASK bands of the undoped cell with carriers in a uniform background in VASP (72 atoms): 1,132 s on 32 vCPUs (AMD EPYC).", "LAK bands of the doped cell in VASP (72 atoms): 1,323 s on 32 vCPUs (AMD EPYC).", "LAK bands of the undoped cell in VASP (72 atoms): 619 s on 32 vCPUs (AMD EPYC).", "LAK bands of the undoped cell with carriers in a uniform background in VASP (72 atoms): 574 s on 32 vCPUs (AMD EPYC).", "HSE06 bands of the doped cell in VASP (72 atoms): 16,475 s on 32 vCPUs (Intel Xeon).", "HSE06 bands of the undoped cell in VASP (72 atoms): 3,093 s on 32 vCPUs (AMD EPYC).", "HSE06 bands of the undoped cell with carriers in a uniform background in VASP (72 atoms): 3,571 s on 32 vCPUs (AMD EPYC)."]}